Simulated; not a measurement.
{"series": "Monolayers of α-In₂Se₃'s type, with X–Ga–Se–Ga–X from the bottom", "what_changes": "the element X", "about": "These values are gathered from the members' own records, and the series may have further members that aren't given here. A pair of members is compared in the methods that have both. The methods disagree on it if two put it in opposite orders, each by more than any stated margin, and it's otherwise too close to tell if one is within that margin. Signs are counted likewise. A percentage is null where the mean size is within the margin. Agreement between methods doesn't show that they're right.", "quantities": [{"quantity": "the size of the polarisation, in pC/m", "methods_and_checks": ["Plane-wave PAW DFT in VASP, for free-standing layers with static nuclei, each in its method's own structure. Any values in HSE06 or the RPA are instead single points on the r²SCAN+rVV10 structures. Each layer's type of structure is assumed, and it may never have been made in that form. The cell is hexagonal, with 5 atoms. In the polar form the planes are stacked as AbBcA from the bottom, so that the lower metal is fourfold and the upper one sixfold, and reversal swaps those. The polar shift is the middle anion's height over the metals' mean. A metal counts as sixfold if its second distance to that anion is under 1.38 times its first, unless both metals' are over 1.3 times and they have slid over 0.3 of the lattice constant from the stacking AbCaB. The barrier is the top of the path over the polar form, with that form's lattice held. Polarisations, energies and gaps weren't checked against measurements. r²SCAN+rVV10's polar displacements are 21% off those measured in bulk crystals."], "members": [{"member": "Ga₂SeTe₂ (Te–Ga–Se–Ga–Te from the bottom)", "note": "In r²SCAN+rVV10 and r²SCAN it's unstable, and is left out. In r²SCAN+rVV10, r²SCAN, PBEsol and LDA another form lies lower. In PBEsol and LDA its path has a deeper well, and so a climb that is greater than the barrier. In r²SCAN+rVV10, r²SCAN, PBEsol and LDA its energies are single points with 18×18 k-points, which is finer than in most cases. Its own record lists a doubt.", "PBEsol": 7.86, "LDA": 8.13}, {"member": "Ga₂S₂Se (S–Ga–Se–Ga–S from the bottom)", "note": "Its own record lists a doubt.", "r²SCAN+rVV10": 12.81, "r²SCAN": 12.68, "PBEsol": 11.68, "LDA": 11.93, "HSE06": 13.34}], "agreement": {"margin": 0.1, "all methods": {"on_each_member's_sign": {"agree": 2, "disagree": 0}, "on_each_pair's_order": {"agree": 1, "disagree": 0}}, "LDA against PBEsol": {"on_each_member's_sign": {"agree": 2, "disagree": 0}, "on_each_pair's_order": {"agree": 1, "disagree": 0}, "mean_difference": 0.26, "mean_absolute_difference_as_percent_of_the_mean_size": 2.7, "mean_absolute_difference_in_changes_between_members_as_percent_of_their_mean_size": 0.5}}}, {"quantity": "the barrier to uniform reversal with the lattice held, in meV per cell", "methods_and_checks": ["Plane-wave PAW DFT in VASP, for free-standing layers with static nuclei, each in its method's own structure. Any values in HSE06 or the RPA are instead single points on the r²SCAN+rVV10 structures. Each layer's type of structure is assumed, and it may never have been made in that form. The cell is hexagonal, with 5 atoms. In the polar form the planes are stacked as AbBcA from the bottom, so that the lower metal is fourfold and the upper one sixfold, and reversal swaps those. The polar shift is the middle anion's height over the metals' mean. A metal counts as sixfold if its second distance to that anion is under 1.38 times its first, unless both metals' are over 1.3 times and they have slid over 0.3 of the lattice constant from the stacking AbCaB. The barrier is the top of the path over the polar form, with that form's lattice held. Polarisations, energies and gaps weren't checked against measurements. r²SCAN+rVV10's polar displacements are 21% off those measured in bulk crystals."], "members": [{"member": "Ga₂SeTe₂ (Te–Ga–Se–Ga–Te from the bottom)", "note": "In r²SCAN+rVV10 and r²SCAN it's unstable, and is left out. In r²SCAN+rVV10, r²SCAN, PBEsol and LDA another form lies lower. In PBEsol and LDA its path has a deeper well, and so a climb that is greater than the barrier. In r²SCAN+rVV10, r²SCAN, PBEsol and LDA its energies are single points with 18×18 k-points, which is finer than in most cases. Its own record lists a doubt.", "PBEsol": 5.14, "LDA": 10.2}, {"member": "Ga₂S₂Se (S–Ga–Se–Ga–S from the bottom)", "note": "Its own record lists a doubt.", "r²SCAN+rVV10": 70.39, "r²SCAN": 58.9, "PBEsol": 67.91, "LDA": 62.82, "HSE06": 56.51}], "agreement": {"margin": 0.5, "all methods": {"on_each_member's_sign": {"agree": 2, "disagree": 0}, "on_each_pair's_order": {"agree": 1, "disagree": 0}}, "LDA against PBEsol": {"on_each_member's_sign": {"agree": 2, "disagree": 0}, "on_each_pair's_order": {"agree": 1, "disagree": 0}, "mean_difference": -0.015, "mean_absolute_difference_as_percent_of_the_mean_size": 13.9, "mean_absolute_difference_in_changes_between_members_as_percent_of_their_mean_size": 16.2}}}, {"quantity": "the energy with sixfold metals and the middle anion centred (AbCaB) over the polar form's, on that form's lattice, in meV per cell", "methods_and_checks": ["Plane-wave PAW DFT in VASP, for free-standing layers with static nuclei, each in its method's own structure. Any values in HSE06 or the RPA are instead single points on the r²SCAN+rVV10 structures. Each layer's type of structure is assumed, and it may never have been made in that form. The cell is hexagonal, with 5 atoms. In the polar form the planes are stacked as AbBcA from the bottom, so that the lower metal is fourfold and the upper one sixfold, and reversal swaps those. The polar shift is the middle anion's height over the metals' mean. A metal counts as sixfold if its second distance to that anion is under 1.38 times its first, unless both metals' are over 1.3 times and they have slid over 0.3 of the lattice constant from the stacking AbCaB. The barrier is the top of the path over the polar form, with that form's lattice held. Polarisations, energies and gaps weren't checked against measurements. r²SCAN+rVV10's polar displacements are 21% off those measured in bulk crystals."], "members": [{"member": "Ga₂SeTe₂ (Te–Ga–Se–Ga–Te from the bottom)", "note": "In r²SCAN+rVV10 and r²SCAN it's unstable, and is left out. In r²SCAN+rVV10, r²SCAN, PBEsol and LDA another form lies lower. In PBEsol and LDA its path has a deeper well, and so a climb that is greater than the barrier. In r²SCAN+rVV10, r²SCAN, PBEsol and LDA its energies are single points with 18×18 k-points, which is finer than in most cases. Its own record lists a doubt.", "PBEsol": 547.09, "LDA": 508.74}, {"member": "Ga₂S₂Se (S–Ga–Se–Ga–S from the bottom)", "note": "Its own record lists a doubt.", "r²SCAN+rVV10": 316.81, "r²SCAN": 365.54, "PBEsol": 212.31, "LDA": 202.07, "HSE06": 360.53}], "agreement": {"margin": 0.5, "all methods": {"on_each_member's_sign": {"agree": 2, "disagree": 0}, "on_each_pair's_order": {"agree": 1, "disagree": 0}}, "LDA against PBEsol": {"on_each_member's_sign": {"agree": 2, "disagree": 0}, "on_each_pair's_order": {"agree": 1, "disagree": 0}, "mean_difference": -24.3, "mean_absolute_difference_as_percent_of_the_mean_size": 6.4, "mean_absolute_difference_in_changes_between_members_as_percent_of_their_mean_size": 8.4}}}, {"quantity": "the polar shift, in Å", "methods_and_checks": ["Plane-wave PAW DFT in VASP, for free-standing layers with static nuclei, each in its method's own structure. Any values in HSE06 or the RPA are instead single points on the r²SCAN+rVV10 structures. Each layer's type of structure is assumed, and it may never have been made in that form. The cell is hexagonal, with 5 atoms. In the polar form the planes are stacked as AbBcA from the bottom, so that the lower metal is fourfold and the upper one sixfold, and reversal swaps those. The polar shift is the middle anion's height over the metals' mean. A metal counts as sixfold if its second distance to that anion is under 1.38 times its first, unless both metals' are over 1.3 times and they have slid over 0.3 of the lattice constant from the stacking AbCaB. The barrier is the top of the path over the polar form, with that form's lattice held. Polarisations, energies and gaps weren't checked against measurements. r²SCAN+rVV10's polar displacements are 21% off those measured in bulk crystals."], "members": [{"member": "Ga₂SeTe₂ (Te–Ga–Se–Ga–Te from the bottom)", "note": "In r²SCAN+rVV10 and r²SCAN it's unstable, and is left out. In r²SCAN+rVV10, r²SCAN, PBEsol and LDA another form lies lower. In PBEsol and LDA its path has a deeper well, and so a climb that is greater than the barrier. In r²SCAN+rVV10, r²SCAN, PBEsol and LDA its energies are single points with 18×18 k-points, which is finer than in most cases. Its own record lists a doubt.", "PBEsol": 0.411, "LDA": 0.409}, {"member": "Ga₂S₂Se (S–Ga–Se–Ga–S from the bottom)", "note": "Its own record lists a doubt.", "r²SCAN+rVV10": 0.338, "r²SCAN": 0.34, "PBEsol": 0.352, "LDA": 0.35}], "agreement": {"margin": 0.01, "all methods": {"on_each_member's_sign": {"agree": 2, "disagree": 0}, "on_each_pair's_order": {"agree": 1, "disagree": 0}}, "LDA against PBEsol": {"on_each_member's_sign": {"agree": 2, "disagree": 0}, "on_each_pair's_order": {"agree": 1, "disagree": 0}, "mean_difference": -0.002, "mean_absolute_difference_as_percent_of_the_mean_size": 0.5, "mean_absolute_difference_in_changes_between_members_as_percent_of_their_mean_size": 0.0}}}, {"quantity": "the gap, in eV", "methods_and_checks": ["Plane-wave PAW DFT in VASP, for free-standing layers with static nuclei, each in its method's own structure. Any values in HSE06 or the RPA are instead single points on the r²SCAN+rVV10 structures. Each layer's type of structure is assumed, and it may never have been made in that form. The cell is hexagonal, with 5 atoms. In the polar form the planes are stacked as AbBcA from the bottom, so that the lower metal is fourfold and the upper one sixfold, and reversal swaps those. The polar shift is the middle anion's height over the metals' mean. A metal counts as sixfold if its second distance to that anion is under 1.38 times its first, unless both metals' are over 1.3 times and they have slid over 0.3 of the lattice constant from the stacking AbCaB. The barrier is the top of the path over the polar form, with that form's lattice held. Polarisations, energies and gaps weren't checked against measurements. r²SCAN+rVV10's polar displacements are 21% off those measured in bulk crystals."], "members": [{"member": "Ga₂SeTe₂ (Te–Ga–Se–Ga–Te from the bottom)", "note": "In r²SCAN+rVV10 and r²SCAN it's unstable, and is left out. In r²SCAN+rVV10, r²SCAN, PBEsol and LDA another form lies lower. In PBEsol and LDA its path has a deeper well, and so a climb that is greater than the barrier. In r²SCAN+rVV10, r²SCAN, PBEsol and LDA its energies are single points with 18×18 k-points, which is finer than in most cases. Its own record lists a doubt.", "PBEsol": 0.575, "PBEsol with spin–orbit coupling": 0.3, "LDA": 0.501}, {"member": "Ga₂S₂Se (S–Ga–Se–Ga–S from the bottom)", "note": "Its own record lists a doubt.", "r²SCAN+rVV10": 1.405, "r²SCAN": 1.375, "PBEsol": 0.946, "PBEsol with spin–orbit coupling": 0.82, "LDA": 0.948, "HSE06": 1.855}], "agreement": {"margin": 0.02, "all methods": {"on_each_member's_sign": {"agree": 2, "disagree": 0}, "on_each_pair's_order": {"agree": 1, "disagree": 0}}, "PBEsol with spin–orbit coupling against PBEsol": {"on_each_member's_sign": {"agree": 2, "disagree": 0}, "on_each_pair's_order": {"agree": 1, "disagree": 0}, "mean_difference": -0.2, "mean_absolute_difference_as_percent_of_the_mean_size": 26.4, "mean_absolute_difference_in_changes_between_members_as_percent_of_their_mean_size": 40.2}, "LDA against PBEsol": {"on_each_member's_sign": {"agree": 2, "disagree": 0}, "on_each_pair's_order": {"agree": 1, "disagree": 0}, "mean_difference": -0.036, "mean_absolute_difference_as_percent_of_the_mean_size": 5.0, "mean_absolute_difference_in_changes_between_members_as_percent_of_their_mean_size": 20.5}}}]}